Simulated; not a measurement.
{"reaction": "[Ru(CH₃N₅)₂(OH)₂(H₂O)₂]⁺ ⇌ [Ru(CH₂N₅)(CH₃N₅)(OH)₂(H₂O)₂] + H⁺", "what": "Loss of a proton from Ru(III) with 2 × 5-aminotetrazolate, at a net charge of +1", "ligand": {"name": "5-aminotetrazolate", "as_a_neutral_molecule": "CH₃N₅", "SMILES_without_its_movable_protons,_and_with_its_donors_numbered": "Nc1[n-:1][n:2][n:3][n:4]1"}, "about": "An equilibrium in water at 25 °C and infinite dilution, of the sort that decides what wet etches, cleans and polishes dissolve and keep in solution. A complex here has one central atom, and is given in its lowest form found, with whatever number of bound waters that has. Ions and ligands are crossed to fill series, so many of these species would really precipitate, polymerise or react further, or form too slowly to be seen, and none of that is considered.", "series": ["Loss of a proton from M(III) with 2 × 5-aminotetrazolate, at a net charge of +1", "Loss of a proton from Ru(III) with 2 × L, at a net charge of +1", "Loss of a proton from Ru(III) with n × 5-aminotetrazolate, at a net charge of +3 − n", "Loss of a proton from Ru(III) with 2 × 5-aminotetrazolate, at a net charge of q"], "method": {"solvent": "There are two models of the water, both inside a continuum. The fuller one gives each solute 12 explicit outer waters, beyond any that are bound to its centre. The other has no outer waters. The continuum has no hydrogen bonds, and hydrates small or highly charged ions too weakly, so without outer waters a reaction that neutralises charge is often too favourable by many powers of ten.", "structures": "The learned potential OrbMol-v2, with a cheap continuum and corrections from DFT, searched the number of bound waters, the donors, the protons' places, the shape and the conformation. The lowest forms were then relaxed in B3LYP-D4 by PySCF, in C-PCM water with SMD's radii, with def2-SVP on H to F, def2-TZVP on heavier atoms (less the main groups' f functions), and diffuse functions on N, chalcogens and halogens. They were ranked by their free energy in ωB97M-V, the main method, less 8 kJ/mol for each bound water, which is our estimate of its gain from outer waters. The lowest was given outer waters, as were any close second and any likely form with one or two more bound waters, which may last only among outer ones. The lowest of those was then taken, by that method and the potential's vibrations, or by DFT's own where those were in doubt. It's used in every method. The model with no outer waters uses the form from which that cluster was begun, which needn't be its own lowest. Except under its clusters, a species is described below as it is with no outer waters.", "outer_waters": "The learned potential searched about 250 arrangements of the outer waters on that form, and B3LYP-D4 relaxed the whole of the likeliest cluster in which the solute keeps its protons and ligands. Its vibrations are from one-sided differences of DFT's forces, less the potential's estimate of their anharmonic error. A solute X has the chemical potential of X(H₂O)₁₂, less that of (H₂O)₁₂ at a twelfth of the liquid's concentration. One minimum so stands for the liquid's many arrangements. Bound waters may come off as it relaxes, which leaves more than 12 outer ones, and those further ones are subtracted at water's own chemical potential. The solute's conformation isn't searched again among the waters, so it may keep an inner hydrogen bond that they would really open. A free ligand, or an ion with only water's ligands, usually has the mean of two or three independent searches. Any CCSD(T) value with outer waters is ωB97M-V's, plus what CCSD(T) changes in the reaction without them, in which each proton is for this counted as H₃O⁺ less H₂O. There is none if a species has another form among the waters.", "free_energies": "All methods share the terms for nuclear motion: a rigid rotor with B3LYP-D4's unscaled harmonic vibrations, from differences of its forces, with Grimme's free-rotor entropy for modes under about 100 cm⁻¹. Small imaginary wavenumbers, which waters' nearly free turns often give, count as real. The terms include the spin's multiplicity and the symmetry number, which for a complex and its clusters is that of its donors on the nearest ideal polyhedron, halved if it's chiral and its ligand isn't. A linear complex has the whole molecule's, if that is larger. Other forms, conformers and orbital degeneracy aren't counted. Solutes are at 1 mol/L, and water is the pure liquid.", "energies": "Final energies are single points by PySCF, in the def2-TZVPD basis with density fitting, in SMD's continuum of water at 25 °C, with SMD18's radii for Br and I and at least 2 Å for each metal. Elements past Kr have def2's scalar-relativistic core potentials, and there is no other relativity, no spin–orbit coupling and no counterpoise correction. The second continuum is C-PCM, with 1.2 times the van der Waals radii (1.32 Å for H, and at least 2.4 Å for metals) and no surface tensions. The values in a vacuum are on the same structures. There most ions with two or more negative charges don't bind their last electrons, which only the basis holds in. Open shells are unrestricted. Several fillings of the centre's open shell were tried where its levels lie close.", "water": "With outer waters, a water molecule's chemical potential is the step from (H₂O)₁₂ to (H₂O)₁₃, by the means of about 16 searches of each. Without them, it's that of one molecule in the continuum, at 55.34 mol/L.", "protons": "With outer waters, the proton's chemical potential is calculated, as the step from (H₂O)₁₂ to H⁺(H₂O)₁₂. Without them it isn't calculated: its hydration free energy is −1112.5 kJ/mol, which Tissandier and colleagues derived from measurements (as given by Kelly, Cramer and Truhlar, J. Phys. Chem. B 111, 408).", "properties": "Charges, spins and Wiberg's bond orders are of ωB97M-V's orbitals in SMD, in intrinsic atomic orbitals that are built on the free atoms' Hartree–Fock orbitals. The frontier levels are that calculation's too, where the lowest empty one is often a diffuse state, and the dipole is about the centre of mass.", "tests": "Of 464 species that were searched again with twice the starts, 13 came out over 14 kJ/mol lower with outer waters, which is 2.5 powers of ten in a constant, and 13 as much higher. The largest fall was 25 kJ/mol. Of 925 searches of outer waters on ions that had several, 1 ended over 25 kJ/mol above their middle one, or the lower of two. Such a stray is left out, but wouldn't be noticed in a complex with a ligand, which nearly always has only one. In 189 reactions with no outer waters, ωB97M-V/def2-QZVPPD was 2.9 kJ/mol from the main method on average (4.2% of their free energies' mean size). In 189 reactions with no outer waters, ωB97M-V by Psi4 was 0.9 kJ/mol from the main method on average (1.3% of their free energies' mean size).", "runs": "The runs below include those on rival forms, whose warnings needn't apply to the forms that are used."}, "results": [{"model": "with 12 outer waters", "equation": "[Ru(CH₃N₅)₂(OH)₂(H₂O)₂]⁺ ⇌ [Ru(CH₂N₅)(CH₃N₅)(OH)₂(H₂O)₂] + H⁺", "known_error": "Against 183 pKa values of complexes and oxoacids that were measured, or follow from measured constants, ωB97M-V's values with 12 outer waters were 1.6 powers of ten off on average (26% of their mean size), with a mean error of −0.3. The other methods' average misses were: PBE0-D3(BJ) 2.2, r²SCAN-D4 2.6, CCSD(T) 2.1 (on 81). Between like-charged cases that differ only in the ion or the ligand, the 1548 changes were off by 55% of their measured mean size, and 90% of the 1221 of a power of ten or more had the right sign. Within one oxidation state, the 563 changes were off by 80% of their measured mean size, and 85% of the 362 of a power of ten or more had the right sign. The check of ωB97M-V, whose marks were 2 powers of ten, 50% and 85%, was missed. For the 50 with this case's charges, the mean error was −0.1, with a standard deviation of 2.5. For the 3 with this ion, the mean error was −2.0. Too few have this ligand to give an error for those.", "scatter": "Independent searches of one solute's outer waters scatter by about 6 kJ/mol, which here is a standard deviation of about 1.4 in the value.", "pKa": {"ωB97M-V": 3.3, "PBE0-D3(BJ)": 0.2, "r²SCAN-D4": 0.9}, "agreement": "The 3 methods agree in sign, and span 3.1, or 94% of ωB97M-V's value. They share the structures and the model of the water, whose errors aren't in that spread."}, {"model": "with no outer waters", "equation": "[Ru(CH₃N₅)₂(OH)₂(H₂O)₂]⁺ ⇌ [Ru(CH₂N₅)(CH₃N₅)(OH)₂(H₂O)₂] + H⁺", "known_error": "Against 184 pKa values of complexes and oxoacids that were measured, or follow from measured constants, ωB97M-V's values with no outer waters were 3.7 powers of ten off on average (61% of their mean size), with a mean error of −1.6. The other methods' average misses were: PBE0-D3(BJ) 3.7, r²SCAN-D4 3.6, LC-ωPBE-D3(BJ) 3.8, CCSD(T) 4.3 (on 98). Between like-charged cases that differ only in the ion or the ligand, the 1583 changes were off by 91% of their measured mean size, and 87% of the 1256 of a power of ten or more had the right sign. Within one oxidation state, the 564 changes were off by 118% of their measured mean size, and 85% of the 363 of a power of ten or more had the right sign. The check of ωB97M-V, whose marks were 2 powers of ten, 50% and 85%, was missed. For the 50 with this case's charges, the mean error was −2.6, with a standard deviation of 3.1. For the 3 with this ion, the mean error was −3.6. Too few have this ligand to give an error for those.", "pKa": {"ωB97M-V": 3.7, "PBE0-D3(BJ)": 6.9, "r²SCAN-D4": 5.1, "LC-ωPBE-D3(BJ)": 7.5}, "agreement": "The 4 methods agree in sign, and span 3.8, or 103% of ωB97M-V's value. They share the structures and the model of the water, whose errors aren't in that spread.", "in_another_continuum": {"ωB97M-V in C-PCM": 4.6}}], "free_energy's_parts_kJ_per_mol": {"ωB97M-V energy in a vacuum": 1071.0, "ωB97M-V SMD solvation": 115.2, "the protons' cited hydration": -1112.5, "B3LYP-D4 nuclear motion, with spin and symmetry": -52.7, "total with no outer waters": 21.0, "ωB97M-V change to the model with outer waters": -2.1, "total with 12 outer waters": 19.0}, "species": [{"species": "[Ru(CH₃N₅)₂(OH)₂(H₂O)₂]⁺", "spin": "doublet", "spins_tried": ["doublet"], "ωB97M-V_⟨S²⟩": 0.753, "coordination_number": 6, "shape": "octahedral", "opposite_each_other": ["H₂O and OH", "H₂O and OH", "ring N (like atom 1) of CH₃N₅ and ring N (like atom 1) of CH₃N₅"], "bonds_to_the_centre": [{"donor": "ring N (like atom 1) of CH₃N₅", "B3LYP-D4_lengths_Å": [2.074, 2.075], "ωB97M-V_bond_orders": [0.38, 0.38]}, {"donor": "OH", "B3LYP-D4_lengths_Å": [1.958, 1.958], "ωB97M-V_bond_orders": [0.65, 0.65]}, {"donor": "H₂O", "B3LYP-D4_lengths_Å": [2.149, 2.149], "ωB97M-V_bond_orders": [0.26, 0.26]}], "ωB97M-V_charges_e": {"Ru": 1.24, "CH₃N₅, on average": 0.22, "H₂O, on average": 0.15, "OH, on average": -0.49}, "ωB97M-V_spin_on_the_centre": 0.86, "the_ligands'_movable_protons_are_on": {"ring N (like atom 1)": 2}, "most_positive_proton": {"on": "O", "ωB97M-V_charge_e": 0.439, "B3LYP-D4_bond_length_Å": 0.972}, "ωB97M-V_levels_eV": {"highest filled": -8.844, "lowest empty": -0.11}, "ωB97M-V_dipole_D": 3.14, "ωB97M-V_SMD_solvation_energy_kJ_per_mol": -300.2, "B3LYP-D4_zero_point_energy_kJ_per_mol": 551.4, "symmetry_number": 2, "searched": {"relaxations by the learned potential": 1232, "constitutions ranked by DFT": 117, "forms that DFT began to relax": 26}, "other_forms": [{"form": "[Ru(CH₂N₅)(CH₃N₅)(OH)(H₂O)₃]⁺", "spin": "doublet", "shape": "octahedral", "donors": {"ring N (like atom 1) of CH₂N₅": 1, "ring N (like atom 1) of CH₃N₅": 1, "H₂O": 3, "OH": 1}, "the_ligands'_movable_protons_are_on": {"ring N (like atom 1)": 1}, "free_energy_above_it_with_no_outer_waters_kJ_per_mol": {"ωB97M-V": 13.1, "PBE0-D3(BJ)": 21.3, "r²SCAN-D4": 26.9, "LC-ωPBE-D3(BJ)": 20.9}}], "B3LYP-D4_harmonic_wavenumbers_cm⁻¹": "18 28 49 53 131 137 161 164 175 176 191 207 230 239 242 249 255 266 270 277 313 314 333 334 336 364 380 462 464 536 566 576 578 582 587 627 632 696 697 750 753 754 760 770 772 940 944 1045 1046 1072 1073 1087 1089 1139 1146 1198 1199 1349 1351 1456 1457 1493 1496 1547 1549 1571 1576 1702 1707 3316 3322 3580 3581 3646 3646 3650 3653 3768 3770 3783 3786", "B3LYP-D4_atoms_Å": "Ru 0.000 0.000 0.000; N -0.967 1.930 -2.805; C -1.800 0.995 -2.362; N -1.592 0.169 -1.320; N -2.678 -0.631 -1.217; N -3.532 -0.355 -2.123; N -3.012 0.657 -2.854; H -1.226 2.533 -3.579; H -0.095 2.063 -2.275; N 0.950 0.956 3.275; C 1.793 0.221 2.559; N 1.593 -0.234 1.308; N 2.690 -0.942 0.956; N 3.545 -0.954 1.903; N 3.013 -0.236 2.918; H 1.198 1.275 4.206; H 0.067 1.226 2.820; O 1.011 -1.383 -1.297; O -0.958 1.092 1.313; O -0.969 -1.759 0.763; O 0.924 1.489 -0.874; H -3.519 1.055 -3.645; H 3.518 -0.099 3.794; H 1.930 -1.515 -0.994; H 1.058 -1.120 -2.231; H -1.804 1.409 0.962; H -1.888 -1.805 0.436; H -1.015 -1.821 1.732; H 1.762 1.695 -0.432", "forms_compared_with_outer_waters": {"about": "Each is from its own search, and as DFT left it. Their free energies are by ωB97M-V and the learned potential's vibrations, and are unsure by about 10 kJ/mol. ", "forms": [{"form": "[Ru(CH₃N₅)₂(OH)₂(H₂O)₂]⁺", "spin": "doublet", "shape": "octahedral", "donors": {"ring N (like atom 1) of CH₃N₅": 2, "H₂O": 2, "OH": 2}, "the_ligands'_movable_protons_are_on": {"ring N (like atom 1)": 2}, "free_energy_kJ_per_mol": 0}, {"form": "[Ru(CH₂N₅)(CH₃N₅)(OH)(H₂O)₃]⁺", "spin": "doublet", "shape": "octahedral", "donors": {"ring N (like atom 1) of CH₂N₅": 1, "ring N (like atom 1) of CH₃N₅": 1, "H₂O": 3, "OH": 1}, "the_ligands'_movable_protons_are_on": {"ring N (like atom 1)": 1}, "free_energy_kJ_per_mol": 4}]}, "its_clusters_with_outer_waters": [{"hydrogen_bonds_given_to_the_outer_waters": 6, "hydrogen_bonds_taken_from_them": 6, "ωB97M-V_charge_on_them_e": 0.17, "B3LYP-D4_bonds_to_the_centre_Å": {"ring N (like atom 1) of CH₃N₅": [2.068, 2.07], "OH": [1.965, 1.974], "H₂O": [2.112, 2.142]}, "ωB97M-V_chemical_potential_less_that_with_no_outer_waters_kJ_per_mol": -24.3}], "the_first_cluster's_B3LYP-D4_atoms_Å": "Ru 0.000 0.000 0.000; N -0.709 1.099 -3.264; C -1.733 0.947 -2.398; N -1.655 0.429 -1.164; N -2.909 0.373 -0.675; N -3.739 0.831 -1.538; N -3.033 1.191 -2.627; H -0.873 1.732 -4.044; H 0.197 1.210 -2.795; N 0.913 0.123 3.398; C 1.863 -0.173 2.480; N 1.663 -0.380 1.173; N 2.848 -0.764 0.646; N 3.750 -0.787 1.555; N 3.161 -0.426 2.711; H 1.256 0.522 4.271; H 0.106 0.612 2.987; O 0.734 -1.535 -1.252; O -0.622 1.288 1.360; O -1.193 -1.548 0.878; O 0.994 1.358 -1.014; H -3.442 1.760 -3.414; H 3.686 -0.218 3.597; H 1.703 -1.580 -1.282; H 0.372 -1.662 -2.179; H -1.409 1.803 1.097; H -2.102 -1.239 1.027; H -0.882 -1.947 1.744; H 1.863 1.573 -0.619; O 2.602 2.845 4.487; H 1.976 3.071 5.191; H 2.074 2.886 3.653; O -2.543 3.302 0.705; H -2.537 3.995 1.382; H -3.472 3.265 0.374; O -0.467 3.687 -1.136; H -1.209 3.550 -0.506; H 0.076 2.860 -1.078; O 1.219 3.072 2.093; H 0.498 2.439 1.800; H 0.876 3.961 1.924; O -1.441 4.304 -3.608; H -1.433 5.272 -3.633; H -1.103 4.061 -2.704; O -3.635 2.990 -4.552; H -4.441 3.510 -4.407; H -2.891 3.562 -4.230; O 3.280 2.431 0.389; H 3.575 3.243 -0.048; H 2.583 2.726 1.024; O -5.099 3.089 -0.351; H -4.943 2.225 -0.783; H -5.793 2.920 0.305; O -0.487 -1.920 -3.545; H -1.281 -2.197 -3.027; H -0.652 -0.995 -3.805; O -2.338 -2.808 -1.697; H -3.212 -2.387 -1.677; H -1.908 -2.514 -0.873; O 4.169 0.640 4.994; H 3.889 0.233 5.828; H 3.594 1.440 4.885; O -0.309 -2.521 3.171; H -1.013 -2.786 3.783; H 0.069 -1.699 3.550"}, {"species": "[Ru(CH₂N₅)(CH₃N₅)(OH)₂(H₂O)₂]", "spin": "doublet", "spins_tried": ["doublet"], "ωB97M-V_⟨S²⟩": 0.753, "coordination_number": 6, "shape": "octahedral", "opposite_each_other": ["H₂O and OH", "H₂O and OH", "ring N (like atom 1) of CH₃N₅ and ring N (like atom 2) of CH₂N₅"], "bonds_to_the_centre": [{"donor": "ring N (like atom 2) of CH₂N₅", "B3LYP-D4_lengths_Å": [2.041], "ωB97M-V_bond_orders": [0.42]}, {"donor": "ring N (like atom 1) of CH₃N₅", "B3LYP-D4_lengths_Å": [2.096], "ωB97M-V_bond_orders": [0.35]}, {"donor": "OH", "B3LYP-D4_lengths_Å": [1.949, 1.968], "ωB97M-V_bond_orders": [0.69, 0.63]}, {"donor": "H₂O", "B3LYP-D4_lengths_Å": [2.154, 2.16], "ωB97M-V_bond_orders": [0.26, 0.25]}], "ωB97M-V_charges_e": {"Ru": 1.23, "CH₂N₅": -0.66, "CH₃N₅": 0.18, "OH, on average": -0.52, "H₂O, on average": 0.14}, "ωB97M-V_spin_on_the_centre": 0.86, "the_ligands'_movable_protons_are_on": {"ring N (like atom 1)": 1}, "most_positive_proton": {"on": "O", "ωB97M-V_charge_e": 0.438, "B3LYP-D4_bond_length_Å": 0.972}, "ωB97M-V_levels_eV": {"highest filled": -8.224, "lowest empty": 0.084}, "ωB97M-V_dipole_D": 9.17, "ωB97M-V_SMD_solvation_energy_kJ_per_mol": -185.0, "B3LYP-D4_zero_point_energy_kJ_per_mol": 518.8, "symmetry_number": 1, "searched": {"relaxations by the learned potential": 308, "constitutions ranked by DFT": 32, "forms that DFT began to relax": 9}, "other_forms": [{"form": "[Ru(CH₂N₅)₂(OH)(H₂O)₃]", "spin": "doublet", "shape": "octahedral", "donors": {"ring N (like atom 1) of CH₂N₅": 2, "H₂O": 3, "OH": 1}, "free_energy_above_it_with_no_outer_waters_kJ_per_mol": {"ωB97M-V": -1.7, "PBE0-D3(BJ)": 6.3, "r²SCAN-D4": 12.8, "LC-ωPBE-D3(BJ)": 6.3}}], "B3LYP-D4_harmonic_wavenumbers_cm⁻¹": "24i 32 41 61 79 131 152 156 169 174 179 195 211 219 231 252 258 271 293 310 321 333 340 354 375 384 419 453 466 496 536 561 571 584 626 644 687 701 726 756 761 770 778 859 947 970 1041 1058 1068 1091 1098 1110 1137 1190 1208 1237 1319 1343 1449 1471 1490 1538 1552 1564 1596 1617 1701 3286 3442 3550 3585 3649 3652 3735 3744 3760 3785 3811", "B3LYP-D4_atoms_Å": "Ru 0.000 0.000 0.000; N 2.494 -1.523 -4.464; C 2.098 -1.525 -3.148; N 1.222 -0.660 -2.620; N 1.203 -0.992 -1.318; N 2.002 -1.989 -1.067; N 2.593 -2.355 -2.210; H 1.828 -1.112 -5.113; H 2.880 -2.404 -4.794; N -1.140 -0.167 3.334; C -1.607 0.814 2.567; N -1.277 1.055 1.284; N -1.991 2.132 0.881; N -2.728 2.566 1.829; N -2.511 1.762 2.896; H -1.414 -0.238 4.307; H -0.412 -0.770 2.922; O -1.522 -1.107 -0.505; O 0.600 -1.138 1.489; O 1.584 1.401 0.440; O -0.396 1.316 -1.658; H -2.990 1.915 3.783; H -1.251 -1.766 -1.163; H 1.212 -1.811 1.149; H 1.563 1.783 1.333; H 2.485 1.060 0.319; H -1.331 1.467 -1.869; H 0.010 0.847 -2.426", "forms_compared_with_outer_waters": {"about": "Each is from its own search, and as DFT left it. Their free energies are by ωB97M-V and the learned potential's vibrations, and are unsure by about 10 kJ/mol. ", "forms": [{"form": "[Ru(CH₂N₅)(CH₃N₅)(OH)₂(H₂O)₂]", "spin": "doublet", "shape": "octahedral", "donors": {"ring N (like atom 2) of CH₂N₅": 1, "ring N (like atom 1) of CH₃N₅": 1, "OH": 2, "H₂O": 2}, "the_ligands'_movable_protons_are_on": {"ring N (like atom 1)": 1}, "free_energy_kJ_per_mol": 0}, {"form": "[Ru(CH₂N₅)₂(OH)(H₂O)₃]", "spin": "doublet", "shape": "octahedral", "donors": {"ring N (like atom 1) of CH₂N₅": 2, "H₂O": 3, "OH": 1}, "free_energy_kJ_per_mol": 17}]}, "its_clusters_with_outer_waters": [{"hydrogen_bonds_given_to_the_outer_waters": 4, "hydrogen_bonds_taken_from_them": 7, "ωB97M-V_charge_on_them_e": -0.09, "B3LYP-D4_bonds_to_the_centre_Å": {"ring N (like atom 2) of CH₂N₅": [2.044], "ring N (like atom 1) of CH₃N₅": [2.085], "OH": [1.985, 1.987], "H₂O": [2.081, 2.136]}, "ωB97M-V_chemical_potential_less_that_with_no_outer_waters_kJ_per_mol": -33.4}], "the_first_cluster's_B3LYP-D4_atoms_Å": "Ru 0.000 0.000 0.000; N 2.175 -2.101 -4.401; C 1.892 -1.917 -3.074; N 0.998 -1.037 -2.601; N 1.108 -1.155 -1.271; N 1.999 -2.044 -0.944; N 2.521 -2.549 -2.066; H 1.440 -1.826 -5.047; H 2.616 -2.986 -4.635; N -1.407 -0.086 3.246; C -1.585 1.022 2.500; N -1.134 1.224 1.251; N -1.569 2.440 0.864; N -2.267 2.978 1.794; N -2.294 2.115 2.830; H -1.553 -0.001 4.249; H -0.639 -0.689 2.922; O -1.611 -1.116 -0.329; O 0.559 -1.077 1.571; O 1.556 1.365 0.214; O -0.523 1.144 -1.727; H -2.852 2.311 3.706; H -1.422 -1.841 -0.943; H 0.962 -1.906 1.270; H 1.646 1.797 1.109; H 2.468 1.119 -0.109; H -1.518 1.156 -1.824; H -0.176 0.620 -2.480; O 4.568 -4.389 -1.891; H 3.804 -3.752 -1.983; H 4.159 -5.266 -1.843; O 3.962 -1.480 1.032; H 3.196 -1.789 0.492; H 3.565 -1.118 1.855; O -5.762 0.744 4.276; H -6.680 1.042 4.367; H -5.647 0.540 3.308; O -5.405 0.130 1.668; H -4.658 -0.516 1.591; H -5.150 0.899 1.115; O 1.762 2.322 2.694; H 2.479 2.960 2.828; H 2.109 1.460 3.033; O -3.355 -1.696 1.610; H -2.864 -1.376 2.389; H -2.723 -1.511 0.860; O 2.513 -0.257 3.134; H 2.436 -0.690 3.997; H 1.715 -0.559 2.603; O 4.016 0.730 -0.595; H 4.001 0.386 -1.501; H 4.141 -0.068 -0.023; O -3.827 2.469 5.030; H -4.599 1.889 4.790; H -4.191 3.363 5.118; O -4.685 2.314 0.058; H -4.140 2.945 0.559; H -5.414 2.837 -0.311; O -3.148 0.698 -1.678; H -3.670 1.272 -1.076; H -2.795 -0.035 -1.116; O 5.721 -3.627 0.555; H 5.334 -3.929 -0.298; H 5.148 -2.877 0.820"}], "run_times": ["a search by a learned potential (OrbMol-v2, with a cheap continuum), with single points by B3LYP-D4 in C-PCM water in PySCF, 2 runs (32 atoms): 1,249 to 1,312 s each on 16 vCPUs (AMD EPYC, Intel Xeon).", "relaxation of the likeliest forms by B3LYP-D4 in C-PCM water, in PySCF, 5 runs (28 to 29 atoms): 340 to 2,697 s each on 16 vCPUs (AMD EPYC, Intel Xeon).", "a search by a learned potential (OrbMol-v2, with a cheap continuum), with single points and forces by B3LYP-D4 in C-PCM water in PySCF, 3 runs (28 to 32 atoms): 2,122 to 3,149 s each on 16 vCPUs (AMD EPYC, Intel Xeon).", "a search by a learned potential (OrbMol-v2, with a cheap continuum), with single points by B3LYP-D4 in C-PCM water in PySCF (3 atoms): 18 s on 8 vCPUs (AMD EPYC).", "relaxation of the likeliest forms by B3LYP-D4 in C-PCM water, in PySCF (3 atoms): 17 s on 4 vCPUs (AMD EPYC).", "vibrations by B3LYP-D4 in C-PCM water, in PySCF (3 atoms): 5 s on 4 vCPUs (AMD EPYC).", "def2-TZVPD single points in PySCF, in four functionals in SMD water, and in ωB97M-V also in C-PCM and a vacuum (3 atoms): 11 s on 4 vCPUs (AMD EPYC).", "def2-TZVPD single points in PySCF, in four functionals in SMD water, and in ωB97M-V also in C-PCM and a vacuum, 14 runs (28 to 29 atoms): 1,198 to 2,183 s each on 8 vCPUs (AMD EPYC, Intel Xeon).", "vibrations by B3LYP-D4 in C-PCM water, in PySCF, 4 runs (28 to 29 atoms): 1,042 to 1,470 s each on 32 vCPUs (AMD EPYC, Intel Xeon).", "a search of outer waters by a learned potential (OrbMol-v2, with a cheap continuum), 4 runs (64 to 65 atoms): 1,003 to 2,035 s each on 32 vCPUs (AMD EPYC, Intel Xeon).", "relaxation with outer waters by B3LYP-D4 in C-PCM water, in PySCF, 4 runs (64 to 65 atoms): 1,500 to 2,351 s each on 32 vCPUs (AMD EPYC).", "def2-TZVPD single points in PySCF, in three functionals in SMD water, 4 runs (64 to 65 atoms): 1,577 to 2,394 s each on 32 vCPUs (AMD EPYC, Intel Xeon).", "vibrations with outer waters by B3LYP-D4 in C-PCM water, in PySCF, 14 runs (64 to 65 atoms): 2,633 to 3,816 s each on 32 vCPUs (AMD EPYC, Intel Xeon)."]}